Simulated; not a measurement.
{"material": "amorphous SiO₂/largely crystalline HfO₂ with an oxide layer of 50% Sc and 50% Te", "family": "dipole layers between amorphous silica and largely crystalline hafnia", "design": {"dopant": "Sc", "codopant": "Te", "share": 50}, "added_cations_1e14_per_cm2": {"Sc": 3.63, "Te": 3.63}, "method": "Learned potentials made this structure. NEP89 quenched the two films, and PET-MAD relaxed them, and then, with every mass set to 25 u, melted the middle of the stack at 5000 K, held it at 3200 K for 4.5 ps, cooled it to 1400 K in 9 ps and then to 100 K, and relaxed it. r²SCAN at 500 eV (PAW, Γ point, dipole correction) then relaxed it for up to 12 steps, towards 0.12 eV/Å. Atoms tagged 0 stayed where the potentials put them, and those tagged 2 moved as one body. The undoped stacks' and crystalline oxides' values were calculated beforehand in the DFT code, with the same PAW files. A threshold shift is the vacuum step of a blank, which is the same stack with a layer of HfO₂, less this stack's.", "check_against_measurements": "This method missed its check: for six elements, differences between mean shifts were 0.32 V off, where 0.25 was allowed and predicting no change gives 0.44. That supports a large change's direction, and not its size. The other quantities are unchecked. Measured with Sc alone, in other stacks: −0.05 V for a whole film of its oxide, with fixed charge taken out (Adachi et al., ECS Transactions 11(4), 157, 2007). No measured shift was compared for Te.", "limits": "There is no silicon channel, gate metal or fixed charge, and the layer was put at the interface by hand. The potentials have no explicit long-range electrostatics. PET-MAD's energies favour large dipoles more than r²SCAN's do, so it probably exaggerates differences between layers. The slab's free faces can set its gap. The melt's height is fixed by an assumed volume for each oxide, which the added thickness mostly repeats.", "note": "This is one small glass. Its step scatters from glass to glass by 0.6 to 1.2 V, depending on the layer, so only the mean of many is a prediction. A state's shares are as the DFT code divides it among the atoms, and another division would give other shares.", "zero_of_the_shifts": "The blank only adds HfO₂ to HfO₂, which should shift nothing, yet its vacuum step lies 0.26 ± 0.05 V from that of the stack with no layer, for an unknown cause. So the zero of these shifts is unsure by about that much, and those from the blank were mostly more negative than the measured ones.", "threshold_shift_of_all_cells_V": {"mean": -0.511, "standard_error": 0.065, "cells": 126, "mean_from_the_stack_with_no_layer": -0.248}, "r2SCAN": {"vacuum_step_hafnia_less_silica_eV": -0.378, "slab_gap_eV": 3.721, "highest_filled_state_shares": {"O": 0.94, "Si": 0.0, "Hf": 0.04, "Sc": 0.02, "Te": 0.01}, "lowest_empty_state_shares": {"O": 0.47, "Si": 0.02, "Hf": 0.04, "Sc": 0.05, "Te": 0.42}, "threshold_shift_V": -1.621, "largest_force_left_eV_per_angstrom": 0.102, "dopants": {"Sc": {"effective_coordination_number": 4.75, "oxygen_bond_angstrom": 2.081, "share_of_its_oxygens_on_Si": 0.0, "share_of_its_oxygens_on_Hf": 0.94}, "Te": {"effective_coordination_number": 3.37, "oxygen_bond_angstrom": 1.928, "share_of_its_oxygens_on_Si": 0.07, "share_of_its_oxygens_on_Hf": 0.79}}, "Si_O_Si_bridges": 48, "oxygens_on_one_Si": 1, "O_O_bonds": 0}, "HSE06_on_that_structure": {"vacuum_step_hafnia_less_silica_eV": -0.378, "slab_gap_eV": 4.699}, "structure_from_the_learned_potentials": {"cell_angstrom": [10.5, 10.5, 29.0], "elements": "O O O O Si O O Si O O O Si O O Si O O Si O O O O O O O O O O Si O Si O Si O O Si O Si O O O O Si O Si O O Si O O Si Si Si O O Si O O O O O Si Si O Si Si O Si Si Si O O O O O O O O O O O Hf Hf O Hf Hf O O O O O O O O O O O O O Hf O Hf O Hf O O O Hf O O O O Hf O O O O O Hf O Hf O Hf Hf Hf Hf Hf Hf Hf Hf O O O Hf Hf O O Hf O O O Hf O Hf Sc O O Sc O O O Sc Sc Te O O O O O Te O Te Te O O O", "tags": "1011110101001111001100110100100110001000100101010101011100000001010010011121111122212121112221212222221212111222111122121121111121221222222211121111111111111111111111", "positions_angstrom": [[1.199, 2.006, 9.592], [8.316, 8.392, 5.219], [5.062, 4.028, 11.675], [8.6, 1.841, 11.304], [1.517, 2.114, 11.176], [8.53, 4.472, 11.896], [6.318, 6.711, 5.041], [4.485, 2.356, 11.606], [1.421, 1.264, 5.294], [6.712, 0.474, 9.818], [6.534, 1.057, 5.719], [5.37, 5.598, 5.732], [4.674, 9.268, 10.095], [4.399, 5.078, 9.329], [8.679, 8.825, 11.292], [0.324, 3.044, 11.795], [9.181, 1.003, 5.361], [1.27, 0.757, 8.591], [7.776, 10.002, 11.976], [6.966, 2.393, 14.555], [0.269, 9.429, 5.495], [5.67, 9.144, 5.527], [8.336, 7.372, 11.969], [3.262, 7.403, 8.949], [2.613, 5.385, 7.335], [6.636, 5.785, 10.696], [7.86, 4.992, 7.897], [8.038, 2.604, 7.077], [5.062, 5.408, 10.766], [3.978, 0.631, 5.495], [2.709, 4.539, 5.951], [9.167, 6.09, 9.923], [3.668, 8.029, 10.404], [3.137, 3.019, 6.248], [5.168, 0.045, 7.793], [8.206, 8.943, 8.119], [1.193, 9.886, 9.426], [0.126, 0.5, 5.878], [1.202, 4.577, 5.359], [2.591, 0.856, 7.664], [1.499, 0.578, 11.753], [9.595, 8.329, 7.541], [6.825, 8.054, 5.802], [4.321, 6.789, 11.274], [2.78, 1.459, 6.164], [4.344, 1.374, 10.217], [8.992, 4.563, 5.557], [8.15, 5.974, 11.187], [10.44, 6.802, 5.567], [7.434, 1.856, 18.048], [10.389, 5.257, 6.04], [1.201, 9.645, 11.033], [3.793, 6.082, 8.176], [10.265, 9.086, 11.512], [9.41, 3.578, 9.567], [7.284, 0.896, 11.269], [3.939, 5.173, 5.063], [8.042, 10.459, 7.554], [7.034, 8.044, 7.431], [0.086, 0.824, 7.49], [4.993, 6.322, 7.133], [9.786, 8.22, 5.925], [7.77, 4.099, 6.547], [8.286, 8.803, 9.718], [9.235, 4.966, 8.766], [5.161, 0.185, 9.422], [6.305, 4.276, 5.889], [5.329, 0.082, 6.17], [9.375, 3.231, 11.13], [7.97, 1.132, 6.442], [10.423, 5.112, 7.674], [2.392, 8.561, 11.269], [3.8, 10.162, 16.406], [9.952, 3.556, 20.341], [5.777, 7.11, 23.905], [9.877, 5.396, 18.35], [4.717, 0.139, 20.252], [4.762, 8.821, 18.402], [2.415, 6.89, 16.717], [6.163, 1.876, 11.891], [8.54, 1.858, 22.143], [1.82, 8.855, 23.532], [4.406, 0.106, 22.432], [5.721, 7.761, 15.908], [9.654, 3.608, 22.432], [5.916, 5.414, 19.771], [5.818, 5.353, 21.949], [10.145, 2.041, 18.211], [7.204, 3.791, 19.694], [4.334, 5.369, 18.364], [8.219, 7.104, 23.958], [2.967, 0.106, 23.956], [3.291, 5.356, 22.144], [9.823, 3.729, 16.208], [0.526, 7.108, 23.904], [8.786, 6.619, 16.359], [5.777, 3.606, 23.907], [0.569, 8.854, 21.946], [2.968, 3.606, 23.959], [1.819, 5.356, 23.531], [8.218, 0.105, 23.956], [7.072, 8.855, 23.533], [2.217, 1.711, 18.07], [1.82, 1.854, 23.532], [7.244, 7.115, 20.24], [0.568, 5.356, 21.945], [9.907, 0.082, 20.173], [0.873, 8.82, 19.806], [9.947, 7.077, 20.329], [3.29, 1.857, 22.143], [8.542, 8.855, 22.143], [8.539, 5.357, 22.142], [8.609, 7.098, 18.66], [4.27, 2.817, 15.874], [4.715, 3.571, 20.265], [7.497, 8.837, 18.326], [8.218, 3.607, 23.959], [5.818, 1.848, 21.95], [3.461, 7.244, 18.465], [0.567, 1.847, 21.948], [0.898, 2.569, 16.659], [7.268, 0.164, 19.962], [7.07, 1.854, 23.534], [6.085, 8.814, 19.89], [3.493, 0.069, 18.548], [0.657, 5.224, 19.918], [0.871, 1.893, 19.841], [6.926, 6.009, 15.991], [4.405, 3.607, 22.436], [6.13, 2.013, 19.791], [2.968, 7.106, 23.957], [5.818, 8.854, 21.949], [1.976, 3.664, 19.82], [9.656, 0.107, 22.43], [7.07, 5.356, 23.534], [3.29, 8.856, 22.142], [0.527, 3.608, 23.901], [4.406, 7.108, 22.433], [5.778, 0.107, 23.905], [0.526, 0.106, 23.904], [9.978, 8.725, 18.352], [6.21, 2.228, 16.35], [4.249, 1.967, 13.254], [9.656, 7.107, 22.43], [0.09, 5.529, 16.328], [1.781, 2.011, 14.933], [6.516, 0.134, 16.184], [3.462, 3.529, 18.404], [4.85, 1.887, 18.218], [4.652, 7.136, 20.298], [1.955, 0.164, 20.083], [8.578, 3.558, 18.123], [6.824, 3.692, 13.224], [2.84, 6.722, 14.883], [6.926, 5.356, 14.122], [1.226, 5.772, 14.615], [4.127, 5.387, 14.951], [2.875, 2.895, 11.454], [7.023, 4.042, 16.714], [5.231, 9.54, 15.366], [1.786, 4.216, 17.122], [8.644, 10.423, 18.55], [3.189, 3.179, 14.364], [1.911, 6.864, 19.7], [6.891, 6.11, 18.09], [2.258, 8.962, 18.361]]}, "structure_after_r2SCAN": {"cell_angstrom": [10.5, 10.5, 29.0], "elements": "O O O O Si O O Si O O O Si O O Si O O Si O O O O O O O O O O Si O Si O Si O O Si O Si O O O O Si O Si O O Si O O Si Si Si O O Si O O O O O Si Si O Si Si O Si Si Si O O O O O O O O O O O Hf Hf O Hf Hf O O O O O O O O O O O O O Hf O Hf O Hf O O O Hf O O O O Hf O O O O O Hf O Hf O Hf Hf Hf Hf Hf Hf Hf Hf O O O Hf Hf O O Hf O O O Hf O Hf Sc O O Sc O O O Sc Sc Te O O O O O Te O Te Te O O O", "tags": "1011110101001111001100110100100110001000100101010101011100000001010010011121111122212121112221212222221212111222111122121121111121221222222211121111111111111111111111", "positions_angstrom": [[1.165, 2.008, 9.58], [8.316, 8.392, 5.219], [5.046, 4.045, 11.653], [8.568, 1.864, 11.31], [1.502, 2.125, 11.16], [8.524, 4.495, 11.894], [6.318, 6.711, 5.041], [4.455, 2.373, 11.589], [1.421, 1.264, 5.294], [6.704, 0.491, 9.817], [6.534, 1.057, 5.719], [5.37, 5.598, 5.732], [4.662, 9.283, 10.093], [4.394, 5.081, 9.323], [8.666, 8.842, 11.292], [0.308, 3.044, 11.791], [9.181, 1.003, 5.361], [1.27, 0.757, 8.591], [7.756, 10.016, 11.973], [6.9, 2.39, 14.524], [0.269, 9.429, 5.495], [5.67, 9.144, 5.527], [8.321, 7.385, 11.954], [3.269, 7.408, 8.941], [2.613, 5.385, 7.335], [6.64, 5.787, 10.648], [7.86, 4.992, 7.897], [8.038, 2.604, 7.077], [5.064, 5.421, 10.755], [3.978, 0.631, 5.495], [2.709, 4.539, 5.951], [9.168, 6.098, 9.914], [3.665, 8.039, 10.398], [3.137, 3.019, 6.248], [5.168, 0.045, 7.793], [8.206, 8.943, 8.119], [1.196, 9.887, 9.423], [0.126, 0.5, 5.878], [1.202, 4.577, 5.359], [2.591, 0.856, 7.664], [1.505, 0.588, 11.737], [9.595, 8.329, 7.541], [6.825, 8.054, 5.802], [4.338, 6.809, 11.26], [2.78, 1.459, 6.164], [4.33, 1.388, 10.194], [8.992, 4.563, 5.557], [8.142, 5.985, 11.176], [10.44, 6.802, 5.567], [7.291, 1.939, 17.977], [10.389, 5.257, 6.04], [1.198, 9.651, 11.031], [3.793, 6.082, 8.176], [10.252, 9.111, 11.506], [9.392, 3.582, 9.571], [7.257, 0.912, 11.276], [3.939, 5.173, 5.063], [8.042, 10.459, 7.554], [7.034, 8.044, 7.431], [0.086, 0.824, 7.49], [4.993, 6.322, 7.133], [9.786, 8.22, 5.925], [7.77, 4.099, 6.547], [8.282, 8.818, 9.716], [9.235, 4.966, 8.766], [5.154, 0.197, 9.422], [6.305, 4.276, 5.889], [5.329, 0.082, 6.17], [9.356, 3.246, 11.138], [7.97, 1.132, 6.442], [10.423, 5.112, 7.674], [2.382, 8.558, 11.264], [3.646, 10.24, 16.313], [9.806, 3.656, 20.249], [5.631, 7.204, 23.818], [9.748, 5.484, 18.241], [4.571, 0.234, 20.158], [4.62, 8.912, 18.311], [2.297, 6.965, 16.616], [6.124, 1.882, 11.885], [8.394, 1.952, 22.055], [1.674, 8.949, 23.444], [4.26, 0.2, 22.345], [5.542, 7.816, 15.845], [9.507, 3.702, 22.345], [5.764, 5.492, 19.69], [5.672, 5.447, 21.862], [9.994, 2.165, 18.125], [7.048, 3.87, 19.618], [4.192, 5.457, 18.262], [8.073, 7.198, 23.87], [2.821, 0.2, 23.868], [3.144, 5.45, 22.056], [9.669, 3.798, 16.081], [0.38, 7.202, 23.816], [8.616, 6.687, 16.25], [5.631, 3.7, 23.82], [0.423, 8.948, 21.859], [2.821, 3.7, 23.872], [1.673, 5.45, 23.444], [8.072, 0.199, 23.868], [6.926, 8.949, 23.445], [2.061, 1.8, 17.97], [1.674, 1.948, 23.444], [7.092, 7.196, 20.153], [0.422, 5.45, 21.858], [9.752, 0.175, 20.067], [0.725, 8.908, 19.716], [9.792, 7.161, 20.238], [3.144, 1.951, 22.056], [8.396, 8.949, 22.055], [8.393, 5.451, 22.054], [8.464, 7.181, 18.58], [4.157, 2.917, 15.782], [4.557, 3.656, 20.168], [7.356, 8.915, 18.25], [8.072, 3.701, 23.872], [5.672, 1.942, 21.862], [3.316, 7.333, 18.38], [0.421, 1.941, 21.86], [0.737, 2.63, 16.546], [7.132, 0.248, 19.873], [6.924, 1.948, 23.446], [5.936, 8.902, 19.804], [3.334, 0.16, 18.461], [0.504, 5.324, 19.835], [0.722, 2.0, 19.745], [6.77, 6.07, 15.921], [4.258, 3.701, 22.348], [5.969, 2.093, 19.717], [2.821, 7.2, 23.87], [5.672, 8.948, 21.862], [1.82, 3.776, 19.684], [9.51, 0.201, 22.343], [6.924, 5.45, 23.446], [3.144, 8.95, 22.055], [0.381, 3.702, 23.814], [4.259, 7.202, 22.345], [5.631, 0.201, 23.818], [0.38, 0.2, 23.816], [9.834, 8.803, 18.268], [6.072, 2.278, 16.296], [4.175, 2.005, 13.223], [9.51, 7.201, 22.343], [-0.077, 5.594, 16.203], [1.685, 2.054, 14.847], [6.345, 0.169, 16.142], [3.314, 3.62, 18.281], [4.698, 1.967, 18.131], [4.502, 7.228, 20.199], [1.804, 0.261, 19.982], [8.429, 3.656, 18.049], [6.776, 3.704, 13.216], [2.664, 6.83, 14.779], [6.821, 5.408, 14.038], [1.029, 5.948, 14.499], [3.905, 5.466, 14.808], [2.855, 2.926, 11.388], [6.866, 4.101, 16.626], [5.076, 9.595, 15.305], [1.647, 4.271, 16.938], [8.495, 10.503, 18.453], [3.07, 3.23, 14.285], [1.76, 6.953, 19.606], [6.77, 6.153, 18.014], [2.11, 9.045, 18.275]]}, "run_times": ["melt and quench of 2 cells with the learned potential PET-MAD, 64 runs (166 atoms): 2,055 to 4,814 s each on 4 vCPUs (AMD EPYC, Intel Xeon).", "r²SCAN relaxation, 128 runs (166 atoms): 116 to 928 s each on 16 vCPUs (AMD EPYC, Intel Xeon).", "HSE06 single point, 4 runs (166 atoms): 445 to 542 s each on 16 vCPUs (AMD EPYC)."]}